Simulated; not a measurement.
{"formula": "Cu8Ga2Si", "space_group": "C2/m", "property": "optical response and colour of a metal", "method": {"name": "r²SCAN", "program": "dft", "known_error": "In our tests on 21 metals, its reflectance near 633 nm missed the measured one by 4 percentage points in the median, but by 19 to 28 in copper, TiN and AuAl₂, and in an earlier test by 38 in VN."}, "notes": ["The spectrum is that of independent particles, without local fields or spin–orbit coupling. The free electrons' damping isn't calculated, but taken as 0.1 eV. The transitions between bands are smeared by 0.1 eV, and their lifetimes, which would smooth peaks and dips, are left out.", "A reflectance is a flat surface's at normal incidence, and the colour is that of its mirror reflection in daylight. They and ε are means over polarisations. The film is free-standing and has that mean ε, and the sunlight is AM1.5G. The sphere is far smaller than the wavelength, and a value for a range is a mean over photon energy.", "r²SCAN puts the filled d bands of Cu too high, so any transitions from them begin too low, in a true metal by some tenths of an eV.", "The lowest plasmon is taken as the first energy at which ε₁ rises through zero with an ε₂ under 2, or under 5 if that zero is sharp. The strongest peak of energy loss can lie far higher. Over 8 eV ε₁ often grazes zero, so the plasmon can be many eV wide, and another zero could have counted. Its energy hasn't been tested against measurement."], "values": {"unscreened_plasma_energy_of_free_electrons_eV": 7.57, "least_unscreened_plasma_energy_over_polarisations_eV": 7.2, "polarisation_of_plasmon_and_onset": "none, as they are those of the mean ε", "lowest_plasmon_eV": 16.89, "interband_onset_eV": null, "reflectance_percent": {"450 nm": 56, "550 nm": 61, "633 nm": 68, "650 nm": 70}, "permittivity_at_633_nm": {"ε1": -11, "ε2": 12}, "interband_ε2": {"0.5 eV": 74, "0.75 eV": 32, "1 eV": 19, "1.25 eV": 15, "1.5 eV": 12, "2 eV": 11, "3 eV": 10, "5 eV": 7.5}, "plasmonic_quality_−ε1/ε2_at_633_nm": 0.92, "colour_CIELAB": {"L*": 83, "a*": 3, "b*": 5, "C*": 6}, "sunlight_absorbed_by_an_opaque_piece_percent": 25, "daylight_through_a_10_nm_film_percent": 32, "width_of_hyperbolic_range_eV": 0.0, "absorption_of_a_small_sphere_in_water_um2_per_um3": {"400 to 700 nm": 21, "700 to 1350 nm": 2.7}, "mean_interband_ε2_from_800_to_2500_nm": 25}, "structure": {"cell": {"a": 13.006, "b": 3.686, "c": 5.766, "beta": 106.36}, "sites": [["Cu", "4i", 0.0892, 0, 0.4429], ["Cu", "4i", 0.1769, 0, 0.9129], ["Cu", "4i", 0.3624, 0, 0.8173], ["Cu", "4i", 0.4582, 0, 0.2686], ["Ga", "4i", 0.2806, 0, 0.3536], ["Si", "2a", 0, 0, 0]], "relaxed_in": "r²SCAN", "starting_structure": "a calculated one from the Alexandria database"}, "ground_state": {"method": "r²SCAN", "program": "dft", "energy_above_hull_meV_per_atom": 33, "magnetic_order": "none"}, "notes_on_the_results": {"notes": ["The free electrons' plasma energy is 7.57 eV (7.8 at 39° from c, 7.7 along b and 7.2 at 23° from a). With the transitions between bands, the lowest plasmon lies at 16.89 eV, where the mean ε₁ rises through zero and ε₂, with the free electrons' part, is 0.84.", "The mean ε₂ of the transitions between bands is already over 1 at 0.3 eV, the lowest energy that is looked at, so no onset is given. A clear window, in which it stays under 1 just above the plasmon, is looked for only where the plasmon lies under 5 eV.", "At 633 nm, depending on the polarisation, the reflectance runs from 66 to 70%, a contrast of 4 points.", "The absorption of a small sphere of it in water has no strong, clear peak between 0.5 and 5 eV, but rises to 62 μm² per μm³ by 5 eV. The sphere's plasmon needs ε₁ near −3.5 and a small ε₂."]}, "run_times": {"this_property": ["r²SCAN single point with independent-particle optics (11 atoms, 450 k-points, 136 bands, k·p interpolation between the k-points): 59 s on 16 vCPUs (AMD EPYC)."]}}